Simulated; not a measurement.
{"formula": "La4YTe5", "space_group": "I4/m", "property": "optical response and colour of a metal", "method": {"name": "r²SCAN+rVV10", "program": "dft", "known_error": "In our tests on 21 metals, its reflectance near 633 nm missed the measured one by 4 percentage points in the median, but by 19 to 28 in copper, TiN and AuAl₂, and in an earlier test by 38 in VN."}, "notes": ["The spectrum is that of independent particles, without local fields or spin–orbit coupling. The free electrons' damping isn't calculated, but taken as 0.1 eV. The transitions between bands are smeared by 0.1 eV, and their lifetimes, which would smooth peaks and dips, are left out.", "A reflectance is a flat surface's at normal incidence, and the colour is that of its mirror reflection in daylight. They and ε are means over polarisations. The film is free-standing and has that mean ε, and the sunlight is AM1.5G. The sphere is far smaller than the wavelength, and a value for a range is a mean over photon energy. The dip is the lowest clear local minimum from 390 to 750 nm, and its place is only rough.", "r²SCAN+rVV10 misplaces the f levels of La, so the transitions from or to them are unreliable.", "The lowest plasmon is taken as the first energy at which ε₁ rises through zero with an ε₂ under 2, or under 5 if that zero is sharp. The strongest peak of energy loss can lie far higher. Over 8 eV ε₁ often grazes zero, so the plasmon can be many eV wide, and another zero could have counted. Its energy hasn't been tested against measurement."], "values": {"unscreened_plasma_energy_of_free_electrons_eV": 4.48, "least_unscreened_plasma_energy_over_polarisations_eV": 4.39, "polarisation_of_plasmon_and_onset": "none, as they are those of the mean ε", "lowest_plasmon_eV": 10.38, "interband_onset_eV": null, "reflectance_percent": {"450 nm": 13, "550 nm": 19, "633 nm": 30, "650 nm": 30}, "permittivity_at_633_nm": {"ε1": -0.33, "ε2": 3.9}, "dip_in_reflectance": {"wavelength_nm": 480, "reflectance_percent": 11}, "interband_ε2": {"0.5 eV": 13, "0.75 eV": 4.4, "1 eV": 3.0, "1.25 eV": 2.8, "1.5 eV": 2.9, "2 eV": 3.6, "3 eV": 1.9, "5 eV": 9.5}, "plasmonic_quality_−ε1/ε2_at_633_nm": 0.08, "colour_CIELAB": {"L*": 52, "a*": 13, "b*": 16, "C*": 21}, "sunlight_absorbed_by_an_opaque_piece_percent": 50, "daylight_through_a_10_nm_film_percent": 73, "width_of_hyperbolic_range_eV": 0.0, "absorption_of_a_small_sphere_in_water_um2_per_um3": {"400 to 700 nm": 20, "700 to 1350 nm": 23}, "mean_interband_ε2_from_800_to_2500_nm": 4.2}, "structure": {"cell": {"a": 10.11, "c": 6.406}, "sites": [["La", "8h", 0.195, 0.4057, 0], ["Y", "2a", 0, 0, 0], ["Te", "2b", 0, 0, 0.5], ["Te", "8h", 0.1006, 0.712, 0]], "relaxed_in": "r²SCAN+rVV10", "starting_structure": "a calculated one from the Alexandria database"}, "ground_state": {"method": "r²SCAN+rVV10", "program": "dft", "energy_above_hull_meV_per_atom": 13, "magnetic_order": "none"}, "notes_on_the_results": {"notes": ["The free electrons' plasma energy is 4.48 eV (4.4 across c and 4.7 along c). The mean ε₁ first rises through zero at 2.09 eV, but with an ε₂ of 3.6 that is too damped to count as a plasmon. With such a loss a zero counts only if its width is under a fifth of its energy, and this one's width is more than that energy. The lowest zero that is sharp, or has little loss, is the plasmon at 10.38 eV.", "Up to 8 eV, the mean ε₂ of the transitions between bands has local peaks of 3.7 at 2.0 eV, 9.6 at 4.9 eV and 9.4 at 6.4 eV. It is already over 1 at 0.3 eV, the lowest energy that is looked at, so no onset is given. A clear window, in which it stays under 1 just above the plasmon, is looked for only where the plasmon lies under 5 eV.", "Between 0.5 and 5 eV, a small sphere of it in water absorbs with its most prominent peak at 1.60 eV, where its cross-section for each volume is 52 μm² per μm³ and ε is −3.3 + 3.2i for the polarisation that absorbs most. The sphere's plasmon needs ε₁ near −3.5 and a small ε₂.", "From 6.40 eV to 6.46 eV, ε₁ is negative for one polarisation and positive for another. But to count as hyperbolic it has to be larger in size than ε₂ in both, and no such range is 0.05 eV wide. Within that stretch it comes nearest at 6.44 eV, where ε is −0.53 + 9.3i across c and 0.48 + 9.5i along c."]}, "run_times": {"this_property": ["r²SCAN+rVV10 single point with independent-particle optics (10 atoms, 180 k-points, 90-point k-mesh for the optics, 211 bands, k·p interpolation between the k-points): 2.9 min on 4 vCPUs (AMD EPYC)."]}}